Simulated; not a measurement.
{"formula": "SrCaPd2P2", "space_group": "P-3m1", "property": "Bader charges", "method": {"name": "r²SCAN, with Bader's analysis of the density", "program": "our DFT code", "known_error": "In our tests on over 100 crystals, our DFT code's and VASP's mean charges of an element differed by 0.01 e in the median, and by about 0.3 e at most, in perchlorates, where our DFT code's match a calculation with all the electrons."}, "notes": ["A Bader charge is not an oxidation state: in a salt it's usually smaller, and in an alloy it also counts how the atoms share the space.", "Our own script averages the atoms' charges, and gives any maximum of the density on a bond between two like atoms of a non-metal or metalloid to those atoms.", "Electrons between the atoms, as in an electride, count as an atom's unless the density has a maximum there."], "values": {"mean_charges_e": {"Sr": 1.43, "Ca": 1.46, "Pd": -0.56, "P": -0.88}, "mean_basin_volumes_Å3": {"Sr": 18.5, "Ca": 13.6, "Pd": 22.8, "P": 24.0}}, "structure": {"cell": {"a": 4.098, "c": 8.642}, "sites": [["Sr", "1a", 0, 0, 0], ["Ca", "1b", 0, 0, 0.5], ["Pd", "2d", "1/3", "2/3", 0.2612], ["P", "2d", "1/3", "2/3", 0.7403]], "relaxed_in": "r²SCAN", "starting_structure": "a calculated one from the Alexandria database"}, "ground_state": {"method": "r²SCAN", "program": "our DFT code", "energy_above_hull_meV_per_atom": 7, "magnetic_order": "none"}, "run_times": {"this_property": ["Our DFT code, r²SCAN single point with Bader charges (6 atoms, 882 k-points): 15 s on 4 vCPUs (AMD EPYC)."]}}